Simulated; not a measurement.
{"formula": "Y3Pt12Sn", "space_group": "P4/mmm", "property": "plasma frequency and Fermi velocity", "method": {"name": "r²SCAN", "program": "The DFT code and BoltzTraP2 26.3.1", "known_error": "In our tests on 28 metals, its plasma frequencies missed the measured ones by 13% in the median and were mostly too high, most of all in the magnets Fe and FeSn, at 1.7 and 2.6 times the measured."}, "notes": ["BoltzTraP2 interpolated the bands from 1309 irreducible k-points. The sums over the Fermi surface are at 300 K, without spin–orbit coupling. The plasma frequency is Drude's, unscreened. All electrons are taken to have one mean free path λ, which isn't calculated. Correlations that make electrons heavier are left out."], "structure": {"cell": {"a": 4.086, "c": 16.265}, "sites": [["Y", "1a", 0, 0, 0], ["Y", "2g", 0, 0, 0.2514], ["Pt", "1c", 0.5, 0.5, 0], ["Pt", "1d", 0.5, 0.5, 0.5], ["Pt", "2h", 0.5, 0.5, 0.2541], ["Pt", "4i", 0, 0.5, 0.1264], ["Pt", "4i", 0, 0.5, 0.3798], ["Sn", "1b", 0, 0, 0.5]], "relaxed_in": "r²SCAN", "starting_structure": "a calculated one from the Alexandria database"}, "values": {"plasma_frequency_eV": 3.42, "rms_fermi_velocity_1e5_m_per_s": 3.52, "resistivity_times_mean_free_path_1e-16_ohm_m2": 16.7, "lowest_plasma_frequency_eV": 2.72, "highest_plasma_frequency_eV": 3.72, "resistivity_times_mean_free_path_along_best_axis_1e-16_ohm_m2": 14.6, "resistivity_times_mean_free_path_along_worst_axis_1e-16_ohm_m2": 23.3}, "ground_state": {"method": "r²SCAN", "program": "dft", "energy_above_hull_meV_per_atom": 1, "magnetic_order": "none"}, "notes_on_the_results": {"notes": ["The plasma frequency is 3.72 eV in the ab plane and 2.72 along c, with a root mean square of 3.42. On their own k-mesh, these sums have 0.61 states per eV and atom at the Fermi level.", "The resistivity times λ is 14.6 × 10⁻¹⁶ Ω m² in the ab plane and 23.3 along c, with a harmonic mean of 16.7."]}, "run_times": {"this_property": ["r²SCAN single point with band energies, 10 runs (16 atoms, 196 k-points): from 10 s (bands at 40 k-points) to 44 s (bands at 320 k-points) on 16 vCPUs (AMD EPYC), summing to 5.0 min.", "BoltzTraP2, band interpolation and Boltzmann transport, 5 runs (16 atoms): from 3 s (11 bands, 90 irreducible k-points) to 15 s (13 bands, 1,309 irreducible k-points) on 4 vCPUs (Intel Xeon), summing to 32 s.", "Together these used 82 vCPU-minutes."]}}